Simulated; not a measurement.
{"formula": "NbFeNiRh", "space_group": "Pmmm", "property": "magnetocrystalline anisotropy and orbital moments", "method": {"name": "r²SCAN with spin–orbit coupling, in the projected form, by second variation, summed by tetrahedra", "program": "dft", "known_error": "On 20 ferromagnetic metals in our tests, given their measured structures and orders, it had the measured easy direction for 16 and the anisotropy constant within a factor of two for 10, but another order can reverse its sign. r²SCAN has no unique form for spins that can tilt. On 60 random magnets with small cells, in the DFT code but with smearing, older PAW data and coarser k-meshes, the spin–orbit part in its multicollinear form, which we trust less, differed from the projected form's by a median of 21%, and had the other sign for 6. In the projected form, second variation came within 10% of self-consistent runs for 56 of the 58 of those that had both."}, "notes": ["The anisotropy field is 2K/M, the magnetic hardness is √(K/μ₀M²), and the bound on the energy product is for a coercivity as large as that field.", "The anisotropy is for 0 K, and includes the dipolar energy. We haven't tested the orbital moments against measurements.", "The remaining notes are on the crystal's structure and ground state.", "r²SCAN puts the magnetic metals Cr, Fe and Co too low in energy beside many of their compounds, so one that has been made can seem unstable, most of all where that element is among its competing phases.", "r²SCAN can give a metal moments that are too large, or that the real one lacks, and can choose the wrong order."], "structure": {"cell": {"a": 3.753, "b": 3.757, "c": 3.765}, "sites": [["Nb", "1a", 0, 0, 0], ["Fe", "1f", 0.5, 0.5, 0], ["Ni", "1g", 0, 0.5, 0.5], ["Rh", "1d", 0.5, 0, 0.5]], "relaxed_in": "r²SCAN", "starting_structure": "a calculated one from the Alexandria database"}, "values": {"anisotropy_constant_MJ_per_m3": 0.24, "anisotropy_energy_meV_per_magnetic_atom": 0.079, "easy_axis": "a", "hard_axis": "b", "direction_is_clear_of_the_k_point_error": true, "anisotropy_field_T": 1.5, "magnetic_hardness_parameter": 1.36, "bound_on_the_energy_product_kJ_per_m3": 32, "spin_magnetisation_T": 0.4, "orbital_moments_μB": {"spins along a": {"Nb": -0.007, "Fe": 0.055, "Ni": 0.002, "Rh": 0.01}, "spins along c": {"Nb": -0.013, "Fe": 0.055, "Ni": 0.007, "Rh": 0.012}}}, "ground_state": {"method": "r²SCAN", "program": "dft", "energy_above_hull_meV_per_atom": 42, "magnetic_order": "ferrimagnetic"}, "notes_on_the_results": {"notes": ["Spin–orbit coupling is added to the collinear state by second variation. In r²SCAN the spin moments within atomic spheres are Nb −0.53, Fe 2.51, Ni 0.09, Rh 0.13 μB. The magnetic atoms are taken to be those of Fe.", "The easiest direction is a. Spins along c cost 0.079 meV per magnetic atom more, and along b, the hardest, 0.163. The barrier between the first two is K = 0.239 MJ/m³, to within about 0.028 from the k-points and how they are summed.", "In meV per magnetic atom, the energy along c less that along a is made of +0.119 from spin–orbit coupling in second variation with smearing, −0.012 from removing the smearing and −0.029 from the dipolar fields between the atoms (without a sample's shape). Half the change in each element's spin–orbit energy is Nb +0.025, Fe −0.004, Ni +0.042, Rh +0.054. That splits what two elements cause together equally between them, and would add up to the first part if second order were exact.", "Orbital moments are means over a site's atoms, projected on orthogonalised (Löwdin) atomic orbitals, in second variation, and positive where parallel to the atom's spin.", "The dipolar part is summed over the spin density of the run without spin–orbit coupling. It leaves out each atom's field on itself, taking an atom to be all the points that lie nearest to it. With touching spheres as the atoms, it would be −0.030 meV per magnetic atom, in place of −0.029.", "In its projected form, r²SCAN sees the spin density only along the direction that is being tested, so a tilt of the spins away from that direction has no exchange field.", "The finest k-mesh has 5,488 points. The directions' energies are summed on it by tetrahedra, which have no smearing but converge more slowly with the k-mesh. The density, the spin and orbital moments and the elements' shares have a Gaussian smearing of 0.1 eV. The PAW data and the cutoff, of 561 eV, are the defaults of the DFT code."]}, "run_times": {"this_property": ["r²SCAN single point (4 atoms, 686 k-points, spin-polarised): 16 s on 4 vCPUs (Intel Xeon).", "NumPy and SciPy, dipolar sum over the spin density: 1 s on 4 vCPUs (Intel Xeon).", "r²SCAN single point with force-theorem magnetic anisotropy, continued from the converged state (4 atoms, 686 k-points, 5,488-point k-mesh for the non-self-consistent bands, spin-polarised): 2.2 min on 4 vCPUs (Intel Xeon).", "Together these used 10 vCPU-minutes."]}}